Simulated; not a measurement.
{"formula": "CdCrPa2O8", "space_group": "I-4", "property": "refractive index and optical absorption", "method": {"name": "r²SCAN by independent particles, moved to HSE06's gap, without excitons, local fields, phonons or spin–orbit coupling", "program": "dft", "known_error": "We have no test on magnets, and in our tests on 54 other crystals with direct gaps over 1.2 eV, it missed the refractive index measured below the gap by 3% on average."}, "notes": ["In a magnet one shift for all transitions is crude, and those within an ion's own shell, which colour many such crystals, are missing. If p, d or f levels of Pa form a band edge, spin–orbit coupling mixes them, which can brighten a weak or forbidden transition, though not one that parity forbids, and can shrink the spread between polarisations. r²SCAN misplaces the f levels of Pa, so the transitions from or to them are unreliable.", "Spin–orbit coupling, which is left out, narrows the band gap by an estimated 0.08 eV, and may move the onsets by as much.", "The onsets share the error of HSE06's gap. In our tests on 44 magnetic insulators of 3d metals, HSE06 missed the measured gap, mostly an edge of absorption, by 0.7 eV on average, and was usually too wide.", "The remaining notes are on the crystal's structure and ground state.", "Few compounds of Pa have been made, so a missing competing phase is likelier than usual.", "r²SCAN can choose the wrong magnetic order, or give one to a crystal that really has none."], "caution": "The crystal's structure or ground state is in some doubt; see the notes after the results.", "values": {"refractive_index_at_long_wavelengths": 2.24, "electronic_permittivity": 5.02, "refractive_index_at_589_nm": 2.32, "birefringence_at_long_wavelengths": 0.009, "birefringence_at_589_nm": 0.006, "abbe_number": 21, "onset_of_direct_absorption_at_1_per_μm_eV": 3.48, "onset_above_band_gap_eV": 0.09, "onset_of_direct_absorption_at_10_per_μm_eV": 3.59, "direct_absorption_at_589_nm_per_μm": 0, "efficiency_of_an_ideal_solar_cell_0.5_μm_thick_by_direct_absorption_percent": 1.3}, "structure": {"cell": {"a": 5.26, "c": 10.932}, "sites": [["Cd", "2a", 0, 0, 0], ["Cr", "2c", 0, 0.5, 0.25], ["Pa", "2b", 0, 0, 0.5], ["Pa", "2d", 0, 0.5, 0.75], ["O", "8g", 0.1818, 0.2735, 0.337], ["O", "8g", 0.1896, 0.304, 0.5965]], "relaxed_in": "r²SCAN", "starting_structure": "a calculated one from the Alexandria database"}, "ground_state": {"method": "r²SCAN", "program": "dft", "energy_above_hull_meV_per_atom": 75, "magnetic_order": "ferromagnetic", "kind_of_order_is_decided_in_this_method": false}, "notes_on_the_results": {"notes": ["Every transition is moved up by 1.73 eV, which makes the least direct gap 3.48 eV, as in HSE06. The band gap in HSE06 is 3.39 eV, and without phonons nothing is absorbed between the two.", "The transition across r²SCAN's least direct gap, at Γ, is weak: its Kane energy 2|p|²/m is 0.21 eV, as a mean over polarisations (0.31 across c and 0.00 along c). That is summed over the 2 transitions within about 0.03 eV of the lowest. The first transition at that point whose mean Kane energy is 1 eV or more lies 2.66 eV higher.", "Some polarisation reaches 1 per μm at 3.48 eV, and at 3.58 eV all of them do, a spread of 0.10 eV. By axis, it is first reached at 3.48 eV across c and 3.58 eV along c.", "Up to 10 eV, the mean ε₂, smoothed by 0.1 eV, has peaks of 1.3 at 4.1 eV and 6.8 at 6.4 eV.", "The remaining notes are on the crystal's structure and ground state.", "The magnetic order is undecided, since the lowest states are too close to rank with confidence.", "The gap depends on the order: in r²SCAN and on the same k-points, another state, with opposed spins and no net moment, has a gap that is 0.08 eV wider.", "Without a U, the gap in r²SCAN of a compound with moments on an open d shell can be several times too narrow."]}, "run_times": {"this_property": ["HSE06 single point with band energies (12 atoms, 4×4×4 k-mesh, bands at 2 k-points, spin-polarised): 63 s on 16 vCPUs (Intel Xeon).", "r²SCAN single point with independent-particle optics, 2 runs (12 atoms, 256 k-points, spin-polarised): 92 s (1 k-point for the optics, 47 empty bands) and 10 min (64 empty bands, k·p interpolation between the k-points) on 4 vCPUs (Intel Xeon).", "Together these used 65 vCPU-minutes."]}}